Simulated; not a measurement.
{"title": "Ti dissolved in HfC", "series": ["Guests in HfC, between the sites", "Guests in HfC, on the Hf site", "Ti in conducting carbides, between the sites", "Ti in conducting carbides, on a metal's site"], "method": "Plane-wave PAW DFT in our DFT code, in a neutral periodic cell of the ideal crystal, of fixed size, at 0 K, with no zero-point energy or spin–orbit coupling. The learned potentials PET-MAD-S 1.6 and PET-OMat-S 1.0 proposed starting structures, and give none of the values. r²SCAN relaxed them with quicker settings: a 2×2×2 k-mesh, a smearing of 0.2 eV, coarser grids, larger cores for a host's late metals, and plane waves that fade out around 390 eV. r²SCAN's energies are single points at those structures, on a 5×5×5 mesh (interpolated from a coarser one) with that cutoff at 390 eV and a search for lower electronic and magnetic states, and are extrapolated from a smearing of 0.1 eV to none. PBEsol, RPBE and optB86b-vdW gave single points on the coarse mesh, with spin only where r²SCAN has moments and with those structures stretched to each one's own lattice, and take r²SCAN's correction for the mesh.", "definitions": "A solution energy is that of putting one guest atom in the crystal, and is positive where that costs energy. The guest comes from hexagonal close-packed Ti. A removed host atom goes to a reservoir at either of two limits. Each is where the host meets that pure element (hexagonal close-packed Hf; diamond) or, if that comes first, where the other element's vacancies cost nothing. Each method has its own limits, which are named as in r²SCAN. These are outer bounds, which ignore antisites, the host's other compounds and any that the guest would form. A relaxation volume is by how much the defect would swell a free crystal, from the cell's pressure. The strain energy is roughly what that swelling would take off the solution energy, and hasn't been taken off. A route's highest saddle includes the making of any vacancy, and so is its activation energy in equilibrium, along its easiest direction. Routes and sites that aren't listed aren't compared, and may be lower.", "known_errors": "These solution energies haven't been checked against measurements. Interstitials' barriers in compounds haven't been checked against measurements. In compounds, activation energies were on average 51% off the measured ones, and 9 of 10 were too high. That misses our mark for the values. In tests, a final mesh 1.6 times as dense moved 9 solution energies by 0.03 eV on average (0.9% of their size, and 0.06 eV at most). Cells of twice the size moved 15 solution energies by 0.05 eV on average (1.4% of their size, and 0.19 eV at most). VASP in our DFT code's place moved 9 solution energies by 0.01 eV on average (0.3% of their size, and 0.03 eV at most).", "doubts": ["Some of these results are doubtful; see the notes after them."], "host": {"name": "HfC", "structure": "rock salt", "space_group": "Fm-3m (225)", "r²SCAN lattice constants, Å": [4.641, 4.641, 4.641], "r²SCAN bulk modulus, GPa": 245, "supercell": "128 sites, at least 13.13 Å from their images", "formation energy, eV per atom": {"r²SCAN": -1.14, "PBEsol": -1.0, "RPBE": -0.97, "optB86b-vdW": -1.05}, "r²SCAN mean Bader charges, e": {"Hf": 2.07, "C": -2.07}, "r²SCAN chemical potentials, in eV from the pure elements'": {"Hf-rich (where C vacancies cost nothing)": {"Hf": -0.84, "C": -1.44}, "C-rich": {"Hf": -2.28, "C": 0.0}}}, "sites": {"on the Hf site": {"solution energy, eV": {"against pure Hf": {"r²SCAN": 0.59, "PBEsol": 0.56, "RPBE": 0.56, "optB86b-vdW": 0.56}, "Hf-rich (where C vacancies cost nothing)": {"r²SCAN": -0.25, "PBEsol": -0.23, "RPBE": -0.26, "optB86b-vdW": -0.12}, "C-rich": {"r²SCAN": -1.69, "PBEsol": -1.45, "RPBE": -1.38, "optB86b-vdW": -1.54}}, "agreement": "r²SCAN, PBEsol, RPBE and optB86b-vdW put its value against pure Hf from 0.56 to 0.59 eV, a spread of 5% of r²SCAN's value.", "in r²SCAN": {"guest's nearest atoms' distances, Å": {"C": [2.28, 2.28, 2.28, 2.28, 2.28, 2.28]}, "guest's Bader charge, e": 1.81, "guest's Bader volume, Å³": 8.6, "guest's moment, μB": 0.0, "relaxation volume, Å³": -4.2, "those distances in the perfect crystal, Å": {"C": [2.32, 2.32, 2.32, 2.32, 2.32, 2.32]}, "guest's distance from the site, Å": 0.0, "largest move of a host atom, Å": 0.04, "strain energy of the fixed cell, eV": 0.01, "atoms around the guest (x y z from it, Å)": "C 0.00 -2.28 0.00; C -2.28 0.00 0.00; C 0.00 0.00 2.28; C 0.00 0.00 -2.28; C 2.28 0.00 0.00; C 0.00 2.28 0.00; Hf -2.31 -2.31 0.00; Hf 0.00 -2.31 2.31; Hf -2.31 0.00 2.31; Hf 0.00 -2.31 -2.31; Hf -2.31 0.00 -2.31; Hf 2.31 -2.31 0.00; Hf 2.31 0.00 2.31; Hf 0.00 2.31 2.31; Hf -2.31 2.31 0.00; Hf 2.31 0.00 -2.31; Hf 2.31 2.31 0.00; Hf 0.00 2.31 -2.31"}}, "added, as an interstitial": {"solution energy, eV": {"r²SCAN": 7.03, "PBEsol": 7.28, "RPBE": 7.04, "optB86b-vdW": 7.15}, "agreement": "r²SCAN, PBEsol, RPBE and optB86b-vdW put it from 7.03 to 7.28 eV, a spread of 4% of r²SCAN's value.", "in r²SCAN": {"form": "The guest lies off the sites, 2.0 Å from the nearest.", "guest's nearest atoms' distances, Å": {"C": [1.99, 1.99, 1.99, 1.99], "Hf": [2.4, 2.4, 2.4, 2.4]}, "guest's Bader charge, e": 1.24, "guest's Bader volume, Å³": 7.5, "guest's moment, μB": 0.0, "relaxation volume, Å³": 22.0, "atoms around the guest (x y z from it, Å)": "C 1.15 -1.15 1.15; C -1.15 1.15 1.15; C 1.15 1.15 -1.15; C -1.15 -1.15 -1.15; Hf -1.39 1.38 -1.39; Hf -1.39 -1.39 1.38; Hf 1.38 -1.39 -1.39; Hf 1.39 1.39 1.39", "strain energy of the fixed cell, eV": 0.23}}}, "compared": {"Hf-rich (where C vacancies cost nothing)": {"lowest of these sites": {"r²SCAN": "Hf site", "PBEsol": "Hf site", "RPBE": "Hf site", "optB86b-vdW": "Hf site"}, "each route's highest saddle over the guest on its lowest site, eV": {"as an interstitial": {"r²SCAN": 9.16, "PBEsol": 9.2, "RPBE": 9.04, "optB86b-vdW": 8.99}, "by Hf vacancies": {"r²SCAN": 13.38, "PBEsol": 13.35, "RPBE": 12.11, "optB86b-vdW": 13.4}}, "lowest of these routes": {"r²SCAN": "as an interstitial", "PBEsol": "as an interstitial", "RPBE": "as an interstitial", "optB86b-vdW": "as an interstitial"}}, "C-rich": {"lowest of these sites": {"r²SCAN": "Hf site", "PBEsol": "Hf site", "RPBE": "Hf site", "optB86b-vdW": "Hf site"}, "each route's highest saddle over the guest on its lowest site, eV": {"as an interstitial": {"r²SCAN": 10.6, "PBEsol": 10.42, "RPBE": 10.16, "optB86b-vdW": 10.41}, "by Hf vacancies": {"r²SCAN": 11.93, "PBEsol": 12.13, "RPBE": 10.99, "optB86b-vdW": 11.99}}, "lowest of these routes": {"r²SCAN": "as an interstitial", "PBEsol": "as an interstitial", "RPBE": "as an interstitial", "optB86b-vdW": "as an interstitial"}}}, "notes_on_the_results": {"doubts": ["The route by Hf vacancies has doubts, which its own record lists."]}, "run_times": ["r²SCAN relaxation of the perfect supercell, in our DFT code (128 atoms): 133 s on 16 vCPUs (AMD EPYC).", "r²SCAN single points at the full cutoff, on the fine mesh with a search for lower electronic states, and on the coarse mesh, in our DFT code (128 atoms): 695 s on 32 vCPUs (AMD EPYC).", "single points in PBEsol, RPBE, optB86b-vdW, in our DFT code (128 atoms): 339 s on 8 vCPUs (AMD EPYC).", "relaxations of a reference crystal or molecule in each functional, in our DFT code, 8 runs (2 to 8 atoms): 4 to 20 s each on 8 vCPUs (AMD EPYC).", "a search for single sites' forms with the learned potential PET-OMat-S 1.0, which only proposes structures (128 atoms): 83 s on 4 vCPUs (AMD EPYC).", "r²SCAN relaxations of one site, in our DFT code (128 atoms): 282 s on 8 vCPUs (AMD EPYC).", "r²SCAN single points at the full cutoff, on the fine mesh with a search for lower electronic states, and on the coarse mesh, in our DFT code, 3 runs (128 to 129 atoms): 44 to 60 s each on one H100.", "single points in PBEsol, RPBE, optB86b-vdW, in our DFT code, 2 runs (128 to 129 atoms): 15 to 44 s each on one H100.", "a search for forms and paths with the learned potential PET-OMat-S 1.0, which only proposes structures (129 atoms): 483 s on 8 vCPUs (Intel Xeon).", "a stretch of the search for the lowest path, which is many r²SCAN relaxations and elastic bands, in our DFT code (129 atoms): 90 s on one H100.", "single points in HSE06, in our DFT code (129 atoms): 105 s on one H100."]}